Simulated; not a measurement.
{"formula": "Cu2CdSnS4", "space_group": "Pmn2_1", "property": "lattice thermal conductivity", "of": {"temperature_K": 600}, "method": {"name": "the phonons' Boltzmann equation with three-phonon, four-phonon and isotope scattering, and wave-like tunnelling between branches, on forces from r²SCAN", "program": "The DFT code, phono3py 4.13 and FourPhonon 1.3, with our own scripts for the force constants", "known_error": "In our tests near 300 K, some in PBEsol, crystals that were too anharmonic for this method or had imaginary modes came out at 0.3 to 4 times the measured value."}, "notes": ["The crystal is taken as perfectly ordered, and any mixing of its elements on one kind of site, as in a solid solution, would usually lower the conductivity, and greatly if their masses differ widely.", "An element's sites are numbered in the order in which the structure lists them.", "Wavevectors q are in the reciprocal axes of the conventional cell.", "The values leave out spin–orbit coupling.", "The remaining notes are on the crystal's structure and ground state.", "r²SCAN puts Cu's and Ag's filled d levels too high, so such a compound's gap is typically 0.6 to 1.1 eV too narrow, and can close."], "caution": "Some of these results are doubtful; see the notes after them.", "structure": {"cell": {"a": 7.853, "b": 6.719, "c": 6.43}, "sites": [["Cu", "4b", 0.2504, 0.1677, 0], ["Cd", "2a", 0, 0.3335, 0.5015], ["Sn", "2a", 0, 0.6737, 0.9994], ["S", "2a", 0, 0.3235, 0.8981], ["S", "2a", 0, 0.6951, 0.3787], ["S", "4b", 0.257, 0.1477, 0.3573]], "relaxed_in": "r²SCAN", "starting_structure": "a guess, made by putting other elements into a known structure and scaling its cell"}, "values": {"conductivity_W_per_m_K": null}, "ground_state": {"method": "r²SCAN", "program": "dft", "energy_above_hull_meV_per_atom": 9, "magnetic_order": "none"}, "notes_on_the_results": {"notes": ["The conductivity isn't settled, since in displacements as large as thermal motion's at 600 K the cubic forces are 32.7% of the harmonic ones, and we trust force constants of the lattice at rest only up to 30%. Its phonons' widths are on average 5.7% of their frequencies. The fitted force constants give no imaginary phonon.", "The solution itself came to 2.38 W/(m K), as a mean over directions. That and the figures below may be far off, and count as no values. In our tests, crystals that were too anharmonic mostly came out at 0.4 to 0.9 times their measured conductivities, but CuI at 4 times. The force constants were fitted to the forces in 86 randomly displaced supercells, with Born charges found by perturbation theory with r²SCAN.", "By direction, the solution came to 2.65 W/(m K) along a, 2.10 along b and 2.37 along c.", "The heat capacity is 1.91 MJ/(m³ K). In displacements as large as classical thermal motion's, the cubic forces are 33% of the harmonic ones. The strongest bonds set that figure, which says little of a loosely held atom. Over all the modes, most of which carry little heat, the phonons' widths are on average 5.7% of their frequencies, and would be 3.1% without four-phonon scattering. Four-phonon collisions make 33% of the scattering of those that carry the heat.", "Half of the heat is carried by phonons below 33 cm⁻¹, and nine tenths below 67, in a spectrum that reaches 358 and whose widest gap runs from 144 to 224. Half is carried by free paths of over 58 nm, in modes that hold 0.46% of the heat capacity. Half is carried by phonons that are faster than 2.1 km/s, and half by those that live longer than 25 ps. These medians follow whichever modes still carry the heat, so more scattering can raise them.", "By frequency, 16% of the heat is carried below 20 cm⁻¹, and from there, in steps of 10 cm⁻¹, the shares are 20, 29, 18, 5, 3, 1, 2 and 2%, with 4% above 100. By branch, counted from the lowest at each wavevector, the first 6 carry 30, 32, 23, 2, 1 and 1%, and the other 42 together 11%.", "These are the 8 modes with the largest shares of the heat on this mesh of 441 wavevectors, each with its number of equivalent wavevectors, its frequency, speed and lifetime, and their joint share: branch 3 at q = (1/7, 0, 0), ×2, 29 cm⁻¹, 4.6 km/s, 46 ps, 4.3%; branch 3 at q = (0, 1/7, 0), ×2, 32 cm⁻¹, 4.4 km/s, 37 ps, 3.9%; branch 3 at q = (0, 0, 1/9), ×2, 30 cm⁻¹, 5.1 km/s, 33 ps, 3.5%; branch 3 at q = (1/7, 0, 1/9), ×4, 38 cm⁻¹, 4.3 km/s, 24 ps, 3.5%; branch 3 at q = (1/7, 1/7, 0), ×4, 42 cm⁻¹, 4.1 km/s, 19 ps, 2.7%; branch 2 at q = (1/7, 1/7, 1/9), ×8, 26 cm⁻¹, 2.4 km/s, 31 ps, 2.5%; branch 2 at q = (0, 1/7, 0), ×2, 15 cm⁻¹, 2.1 km/s, 90 ps, 2.2%; branch 1 at q = (1/7, 1/7, 1/9), ×8, 24 cm⁻¹, 2.1 km/s, 35 ps, 2.2%. The modes nearest Γ also stand for the longer waves that the mesh misses, so their shares, and those of the lowest frequencies, depend on the mesh. The four-phonon rates are sampled at random, so the lifetime and share of a mode that is scattered mostly that way can be far off.", "It would be 54% higher without four-phonon scattering, the same with one isotope of each element, and the same by relaxation times, which treat every collision as resisting the flow. Tunnelling between modes gives 8% of it, or 0.18 W/(m K), which is left out of the shares of the heat above. Our own correction for the longest sound waves, which phono3py's mesh samples poorly, gives 16% of the conductivity. In grains of 100 nm, whose walls scatter every phonon, it is 1.51 W/(m K), or 63% as much. That includes 0.18 W/(m K) of tunnelling, which was calculated again with the walls' scattering added to the modes' widths. Of the heat in those grains, tunnelling aside, half is carried below 40 cm⁻¹ and nine tenths below 88, and the lowest three branches carry 76%. With tunnelling, the conductivity within such a grain is 1.70 W/(m K) along a, 1.29 along b and 1.53 along c. Tunnelling isn't calculated again for the mean values without four-phonon scattering and with one isotope of each element, but is held at 0.18 W/(m K).", "By the fitted force constants, the lowest optical mode at Γ is 44 cm⁻¹, moving the atoms mostly along a, with 53% of its kinetic energy on Cd, 30% on Sn and 16% on S (16% on S3); and the lowest mode of the waves that double the cell, at q = (0, 1/2, 0), is 37 cm⁻¹, moving the atoms mostly along a, with 32% of its kinetic energy on Cu, 29% on Cd, 23% on S (10% on S3) and 16% on Sn. Under 40 cm⁻¹ the fit can be off by tens of cm⁻¹, and can hide a weak instability. A mode can be low because its atoms are heavy, so these shares needn't show which atom is held most loosely.", "At 600 K its phonons are strongly damped. Heat then also shifts their frequencies, which is left out, and can change the value by a third or more.", "A separate calculation of its harmonic spectrum, by frozen waves, found no imaginary mode at its own wavevectors."]}, "run_times": {"this_property": ["Drawing of randomly displaced supercells: 2 s on 4 vCPUs (Intel Xeon).", "r²SCAN single point, 90 runs: from 14 s (48 atoms, 18 k-points) to 2.2 min (80 atoms, 36 k-points) on 16 vCPUs, summing to 58 min.", "r²SCAN DFPT permittivity and Born charges with their ground state (16 atoms, 120 k-points, further k-points of its own for the field's response): 2.6 min on 16 vCPUs (AMD EPYC).", "phono3py and FourPhonon, phonon Boltzmann transport with three-phonon scattering and randomly sampled four-phonon processes, after a fit of force constants to given forces (16 atoms, 441 three-phonon q-points): 3.4 min on 16 vCPUs (AMD EPYC).", "Together these used 17 vCPU-hours."]}}